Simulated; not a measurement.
{"formula": "In7Ga5", "space_group": "Pmm2", "property": "relaxed structure and formation energy", "method": {"name": "r²SCAN", "program": "dft", "known_error": "On alloys and other crystals with few anions or none in our tests, it missed measured formation enthalpies by 0.05 eV per atom and volumes by 1.5% on average. Its competing phases and elements may have used any of our builds. Put on one zero, their energies agreed within 0.13 meV per atom in nine of ten, but about one magnetic run in fifty ended in another state."}, "notes": ["DFT took every step of the relaxation. No distortion of lower symmetry was looked for, except any that an order of spins or orbitals brings, so the crystal may be unstable against one.", "The hull is built from a list of measured and predicted phases of these elements, in the same method. Most of those were relaxed by a learned potential and then loosely by DFT, which in a few left the potential's cell as it was.", "The states at the Fermi level are averaged over about 0.1 eV.", "A label such as In1 counts that element's sites, in the structure's order.", "The formation energy is relative to tetragonal In and α-Ga."], "structure": {"cell": {"a": 3.284, "b": 9.692, "c": 8.629}, "sites": [["In", "1a", 0, 0, 0], ["In", "1a", 0, 0, 0.4147], ["In", "1d", 0.5, 0.5, 0.1839], ["In", "2g", 0, 0.3391, 0.4689], ["In", "2h", 0.5, 0.1637, 0.7174], ["Ga", "1d", 0.5, 0.5, 0.7472], ["Ga", "2g", 0, 0.3317, 0.9507], ["Ga", "2h", 0.5, 0.1966, 0.198]], "relaxed_in": "r²SCAN", "before_relaxation": {"source": "a calculated one from the Alexandria database", "space_group": "Pmm2", "cell": {"a": 3.633, "b": 9.714, "c": 8.17}, "sites": [["In", "1a", 0, 0, 0], ["In", "1a", 0, 0, 0.422], ["In", "1d", 0.5, 0.5, 0.1953], ["In", "2g", 0, 0.3376, 0.4736], ["In", "2h", 0.5, 0.1671, 0.7313], ["Ga", "1d", 0.5, 0.5, 0.7459], ["Ga", "2g", 0, 0.344, 0.9588], ["Ga", "2h", 0.5, 0.1938, 0.1902]]}}, "values": {"formation_energy_eV_per_atom": 0.085, "energy_above_hull_meV_per_atom": 96, "cohesive_energy_eV_per_atom": 2.5, "band_gap_eV": 0.0, "states_at_fermi_level_per_eV_per_atom": 0.42, "unenhanced_sommerfeld_coefficient_mJ_per_K2_per_mol_of_atoms": 0.99, "density_g_per_cm3": 6.97, "volume_Å3_per_atom": 22.89, "magnetic_order": "none", "dimensions_of_bonding": 3, "is_polar": true, "nearest_neighbours_Å": {"Ga–Ga": 2.91, "In–Ga": 2.94, "In–In": 3.12}, "neighbours": {"In1": "6 Ga (4 at 3.04 and 2 at 3.24 Å) and 7 In (2 at 3.28, 4 at 3.34 and 1 at 3.58 Å)", "In2": "4 Ga at 3.13 Å and 9 In at 3.28 to 3.58 Å", "In3": "6 Ga (2 at 2.94 and 4 at 3.07 Å) and 6 In (2 at 3.28 and 4 at 3.34 Å)", "In4": "8 In at 3.12 to 3.34 Å and 4 Ga (2 at 3.17 and 2 at 3.30 Å) [cuboctahedron]", "In5": "3 Ga (2 at 3.07 and 1 at 3.27 Å) and 9 In at 3.17 to 3.47 Å [cuboctahedron]", "Ga1": "6 Ga (4 at 2.91 and 2 at 3.28 Å) and 6 In (2 at 3.27 and 4 at 3.30 Å)", "Ga2": "7 Ga at 2.91 to 3.28 Å and 5 In (4 at 3.07 and 1 at 3.24 Å) [cuboctahedron]", "Ga3": "7 In at 2.94 to 3.17 Å and 4 Ga (2 at 2.99 and 2 at 3.28 Å)"}, "lowest_mixture_of_other_formulas": [{"formula": "In", "space_group": "Cmce", "share_of_atoms": 0.583, "formation_energy_eV_per_atom": -0.019, "lies_below_the_elements_reference": true, "structure_is_by_analogy": true}, {"formula": "Ga", "share_of_atoms": 0.417}], "energy_above_that_mixture_meV_per_atom": 96}, "notes_on_the_results": {"notes": ["Another structure of this formula, one from Alexandria in space group Pmm2 too, with much the same sites, lies 10 meV per atom above the crystal.", "No moments survive from a start with parallel spins."]}, "run_times": {"relaxation_and_ground_state": ["The learned potential PET-MAD, first guess at the structure, which DFT may not use (12 atoms): 21 s on 4 vCPUs (AMD EPYC).", "r²SCAN single point, 6 runs (12 atoms): from 16 s (126 k-points, light settings) to 39 s (144 k-points, spin-polarised, light settings) on 4 vCPUs (AMD EPYC), summing to 2.4 min.", "r²SCAN relaxation, 6 runs (12 atoms): from 10 s (144 k-points, 2 steps) to 56 s (144 k-points, 18 steps) on 16 vCPUs (AMD EPYC), summing to 3.1 min.", "r²SCAN relaxation, 2 runs (12 atoms): 29 s (60 k-points, 6 steps) and 37 s (48 k-points, 10 steps) on 4 vCPUs (AMD EPYC).", "r²SCAN single point with band energies (12 atoms, 162 k-points, bands at 174 k-points): 21 s on 16 vCPUs (AMD EPYC).", "Together these used 71 vCPU-minutes."]}}